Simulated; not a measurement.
{"formula": "Na2TlAg3Br6", "space_group": "C2/m", "property": "band gap", "method": {"name": "HSE06, without phonons or spin–orbit coupling, but for the values that name the coupling", "program": "dft", "known_error": "In our tests on 80 compounds of Cu or Ag, HSE06 missed the measured gap by 0.35 eV on average, and was usually too narrow."}, "notes": ["HSE06's band edges were sought on its k-mesh, at points where the ground state's bands lie at or near their edges, and where its own levels pointed to a narrower gap. So a place that symmetry doesn't fix is usually taken from those bands, and is only rough.", "The change that spin–orbit coupling makes to the gap is from HSE06 made self-consistent with it.", "In our tests on five halides of Tl or Pb, HSE06's gap with the coupling was 0.4 to 1.0 eV narrower than the measured one.", "Coordinates of k are in the reciprocal axes of the conventional cell."], "structure": {"cell": {"a": 18.143, "b": 4.196, "c": 8.48, "beta": 102.5}, "sites": [["Na", "4i", 0.3314, 0, 0.662], ["Tl", "2a", 0, 0, 0], ["Ag", "2c", 0, 0, 0.5], ["Ag", "4i", 0.3362, 0, 0.1696], ["Br", "4i", 0.1657, 0, 0.5855], ["Br", "4i", 0.1785, 0, 0.0879], ["Br", "4i", 0.4961, 0, 0.278]], "relaxed_in": "r²SCAN+rVV10", "starting_structure": "a calculated one from the Alexandria database"}, "values": {"band_gap_eV": 3.06, "gap_type": "indirect", "valence_top_at": "near k = (0.99, 0.22, −0.5)", "conduction_bottom_at": "near k = (0.38, 0, −0.01)", "least_direct_gap_eV": 3.7, "least_direct_gap_at": "near k = (0.9, 0.1, −0.48)", "band_gap_with_spin_orbit_eV": 3.02, "least_direct_gap_with_spin_orbit_eV": 3.55}, "ground_state": {"method": "r²SCAN+rVV10", "program": "dft", "energy_above_hull_meV_per_atom": 38, "band_gap_eV": 2.47, "band_gap_with_spin_orbit_eV": 2.43, "magnetic_order": "none"}, "run_times": {"this_property": ["HSE06 single point with band energies, 2 runs (12 atoms): 12 s (15 k-points, bands at 3 k-points) and 36 s (36 k-points, bands at 6 k-points) on 16 vCPUs (Intel Xeon).", "HSE06+SOC single point with band energies (12 atoms, 15 k-points, bands at 3 k-points): 1.7 min on 16 vCPUs (Intel Xeon).", "Together these used 40 vCPU-minutes."]}}